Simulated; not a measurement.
{"formula": "Rb3MgPa3S8", "space_group": "R-3m", "property": "magnetic ground state among collinear orders", "method": {"name": "r²SCAN+rVV10", "program": "dft", "known_error": "On compounds of Ce, Yb and the actinides in our tests, it told rightly whether a magnet has a net moment or is an antiferromagnet in 29 of 41, and gave moments to 30 of 43 that have no magnetic order. Its competing phases and elements may have used any of our builds. Put on one zero, their energies agreed within 0.13 meV per atom in nine of ten, but about one magnetic run in fifty ended in another state."}, "notes": ["The moments are spins alone, and a site's is that within a sphere whose radius is about 0.4 of its atom's shortest bond.", "The values with spin–orbit coupling rest on a further run, with no atom moved and the spins started along c. All the others leave it out.", "The polarisation is averaged over about 0.1 eV.", "Few compounds of Pa have been made, so a missing competing phase is likelier than usual.", "A partly filled 5f shell has several states in r²SCAN, and a calculation can end in one that is up to 0.1 eV per atom above the lowest, with another gap and another ranking of the magnetic orders.", "The moments on protactinium are the spins alone, without the orbital moment, which opposes the spin and is usually as large or larger. The real moments on protactinium, and their order, may be quite different, or they may vanish.", "r²SCAN+rVV10 can give a metal moments that are too large, or that the real one lacks, and can choose the wrong order."], "caution": "Some of these results are doubtful; see the notes after them.", "values": {"magnetic_order": "ferromagnetic", "kind_of_order_is_decided_in_this_method": false, "net_moment_μB_per_formula_unit": 4.0, "magnetisation_T": 0.11, "site_moments_μB": {"Pa": 1.03}, "spin_polarisation_at_fermi_level_percent": 100, "whole_band_gap_of_the_insulating_spin_eV": 2.95, "with_spin_orbit": {"sizes_of_spin_moments_μB": {"Pa": 0.94}, "net_spin_moment_μB_per_formula_unit": 3.8}, "without_it_on_the_same_k_points": {"sizes_of_spin_moments_μB": {"Pa": 1.03}, "net_spin_moment_μB_per_formula_unit": 4.0}, "list_of_orders": [{"order": "parallel spins", "energy_meV_per_magnetic_atom": 0}, {"order": "spins opposed in none of the Pa–Pa pairs at 4.01 Å and all at 8.10 Å", "energy_meV_per_magnetic_atom": 1.2}, {"order": "spins opposed in 2/3 of the Pa–Pa pairs at 4.01 Å and 1/3 at 8.10 Å", "energy_meV_per_magnetic_atom": 49}, {"order": "spins opposed in 1/3 of the Pa–Pa pairs at 4.01 Å and 5/6 at 8.10 Å", "energy_meV_per_magnetic_atom": 51}]}, "structure": {"cell": {"a": 7.986, "c": 23.318}, "sites": [["Rb", "9d", 0.5, 0, 0.5], ["Mg", "3a", 0, 0, 0], ["Pa", "9e", 0.5, 0, 0], ["S", "6c", 0, 0, 0.2676], ["S", "18h", 0.1636, 0.8364, 0.0628]], "relaxed_in": "r²SCAN+rVV10", "starting_structure": "a calculated one from the Alexandria database"}, "ground_state": {"method": "r²SCAN+rVV10", "program": "dft", "energy_above_hull_meV_per_atom": 68}, "notes_on_the_results": {"notes": ["By their coarse meshes of k-points, the list's energies can be several meV off.", "The magnetic order is undecided, since the lowest states are too close to rank with confidence. One of them has opposed spins and no net moment, and the values are for another.", "This is the lowest state found from seven collinear starts. The list's distances and energies, per Pa, are from rougher runs with fewer k-points, on the structure relaxed from parallel spins. With the two compared states relaxed and with the full k-points, the best other state lies 1.2 meV per Pa higher. The list leaves out further states, from +51 up.", "It is a half-metal, with its gap in the minority spin. r²SCAN puts the filled 5f levels of protactinium too high and the empty ones too low, which can close a gap, and then makes its magnetic order and spin polarisation unreliable.", "Spin–orbit coupling takes the ground state's density of states at the Fermi level from 0.50 to 0.63 per eV per atom."]}}